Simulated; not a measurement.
{"formula": "Ag2SbTeSe4", "space_group": "C2/c", "property": "electric field gradients and quadrupole couplings", "method": {"name": "r²SCAN", "program": "dft", "known_error": "In our tests on 74 crystals, 83 quadrupole couplings of various elements lay typically 10% from the measured ones, and within 25% four times in five, though small ones can be far off."}, "notes": ["The gradients are for atoms at rest. Vzz is the tensor's principal value of largest size. A coupling is the size of eQVzz/h, for the isotope's tabulated quadrupole moment Q (Stone, IAEA, INDC(NDS)-0833, 2021). A site's number counts its element's sites in the structure's order.", "Spin–orbit coupling is left out, which can move the gradients at and beside Sb and Te. In our tests it moved some heavy elements' by next to nothing, and Bi's in Bi₂Se₃ by over half."], "values": {"sites": {"Ag1": {"Vzz_1e21_V_per_m2": 4.86, "asymmetry": 0.38}, "Ag2": {"Vzz_1e21_V_per_m2": -7.7, "asymmetry": 0.08}, "Sb": {"Vzz_1e21_V_per_m2": -2.23, "asymmetry": 0.56, "Vzz_axis": "at 28° to its shortest bond (to Se)", "isotope": "121Sb", "quadrupole_coupling_size_MHz": 29.2, "highest_NQR_line_MHz": 8.32}, "Te": {"Vzz_1e21_V_per_m2": -74.5, "asymmetry": 0.02}, "Se1": {"Vzz_1e21_V_per_m2": -9.42, "asymmetry": 0.52}, "Se2": {"Vzz_1e21_V_per_m2": 5.11, "asymmetry": 0.68}}}, "structure": {"cell": {"a": 11.441, "b": 11.313, "c": 8.157, "beta": 132.65}, "sites": [["Ag", "4a", 0, 0, 0], ["Ag", "4c", 0.25, 0.25, 0], ["Sb", "4b", 0, 0.5, 0], ["Te", "4d", 0.25, 0.25, 0.5], ["Se", "8f", 0.0365, 0.2457, 0.561], ["Se", "8f", 0.2461, 0.4982, 0.4844]], "relaxed_in": "r²SCAN", "starting_structure": "a calculated one from the Alexandria database"}, "ground_state": {"method": "r²SCAN", "program": "dft", "energy_above_hull_meV_per_atom": 62, "magnetic_order": "none"}, "notes_on_the_results": {"notes": ["By Löwdin's projections, Sb's p orbital along the axis of Vzz holds 0.83 electrons, and the two across it 0.81 each on average. These counts move charge from anions to cations, so they compare only between sites with like neighbours, and to about 0.03 electron. In our tests an imbalance of under 0.2 electron followed the gradient poorly.", "At Ag1, Ag2, Te, Se1 and Se2, a coarser mesh of k-points may change the gradient by up to a quarter, or by 0.04 × 10²¹ V/m² where it is small."]}, "run_times": {"this_property": ["r²SCAN single point with electric field gradients, 2 runs (16 atoms): 24 s (6×6×6 k-mesh) and 45 s (8×8×8 k-mesh) on 16 vCPUs (AMD EPYC).", "r²SCAN single point (16 atoms, 6×6×6 k-mesh): 30 s on 16 vCPUs (AMD EPYC).", "Together these used 26 vCPU-minutes."]}}